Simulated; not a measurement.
{"formula": "EuGa2Se4", "space_group": "Fddd", "property": "a calculation that gave no result", "of": "relaxed structure and ground state", "method": {"name": "vdW-DF3-opt2", "program": "VASP 6.6.1", "in_general": "The crystal is relaxed with density functional theory in VASP, a plane-wave PAW code, using vdW-DF3-opt2, a nonlocal van der Waals functional, with spin. DFT starts from a learned potential's guess (PET-MAD or PET-OMat) where that lies near the starting structure, and from the starting structure too where the guess goes far. A few collinear magnetic orders are tried wherever a moment survives, and the relaxation keeps the starting symmetry unless such an order lowers it. All this is at 0 K, for perfectly ordered crystals, without zero-point energy, spin–orbit coupling or a Hubbard U. VASP gives the energies, forces and stresses, and our own optimiser moves the atoms and the cell, with the stress corrected for the finite cutoff."}, "notes": ["Its times may leave out other runs that it had begun."], "structure": {"relaxed_in": null, "starting_structure": "a measured one from the Crystallography Open Database", "before_relaxation": {"space_group": "Fddd", "origin_choice": 2, "cell": {"a": 12.736, "b": 21.336, "c": 21.579}, "sites": [["Eu", "8a", 0.125, 0.125, 0.125], ["Eu", "8b", 0.125, 0.125, 0.625], ["Eu", "16g", 0.125, 0.125, 0.3731], ["Ga", "32h", 0.0842, 0.3044, 0.2498], ["Ga", "32h", 0.1233, 0.2614, 0.7506], ["Se", "32h", 0.0012, 0.2502, 0.3352], ["Se", "32h", 0.0014, 0.2502, 0.665], ["Se", "32h", 0.0008, 0.3432, 0.4986], ["Se", "32h", 0.0148, 0.0813, 0.751]]}}, "notes_on_the_results": {"notes": ["It was stopped before it finished."]}, "run_times": {"this_calculation": ["The learned potential PET-OMat, first guess at the structure, which DFT may not use (56 atoms): 11 s on 4 vCPUs (AMD EPYC).", "VASP, vdW-DF3-opt2 single point (56 atoms, 4 k-points, spin-polarised, light settings): 17 min on 32 vCPUs (Intel Xeon).", "The learned potential PET-OMat, finite-difference Hessian to precondition DFT's relaxation (56 atoms): 14 s on 4 vCPUs (AMD EPYC).", "VASP, vdW-DF3-opt2 relaxation, unfinished (56 atoms, 16 k-points, spin-polarised): 10 h on 32 vCPUs (Intel Xeon).", "Together these used 329 vCPU-hours."]}}